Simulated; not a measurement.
{"formula": "CsNaTiO3", "space_group": "Cmcm", "property": "point defect", "of": {"defect": "O vacancy", "site": ["O", "8e", 0.2885, 0, 0]}, "method": {"name": "HSE06 supercell at one k-point, with the atoms held where r²SCAN left them after a search in PBEsol, and corrected for its size", "program": "VASP 6.6.1, with our DFT code for the band gap and the permittivities, and pydefect 0.10.1 for the correction", "known_error": "Seven anion vacancies' levels were 0.5 eV from measured ones on average."}, "notes": ["Only the nearest neighbours are listed, so longer bonds may be left out.", "In such a compound of Ti, HSE06's gap may be too wide as well as too narrow, and the levels' depths err with it.", "The remaining notes are on the crystal's structure and ground state.", "In a wide-gap oxide of Ti, V, Nb, Ta, Mo or W, the gap in r²SCAN is typically 0 to 15% below the measured edge of absorption, by our tests."], "caution": "Some of these results are doubtful; see the notes after them.", "values": {"host_band_gap_eV": 5.16, "stable_charges": [2, 1, 0], "further_charges_may_be_stable": true, "transition_levels": [{"charges": "+2/+1", "above_valence_band_eV": 3.25, "below_conduction_band_eV": 1.91}, {"charges": "+1/0", "above_valence_band_eV": 3.76, "below_conduction_band_eV": 1.4}]}, "structure": {"cell": {"a": 6.007, "b": 11.207, "c": 5.627}, "sites": [["Cs", "4c", 0, 0.2317, 0.25], ["Na", "4c", 0, 0.9265, 0.25], ["Ti", "4c", 0, 0.5484, 0.25], ["O", "4c", 0, 0.7045, 0.25], ["O", "8e", 0.2885, 0, 0]], "relaxed_in": "r²SCAN", "starting_structure": "a calculated one from the Materials Project"}, "ground_state": {"method": "r²SCAN", "program": "our DFT code", "energy_above_hull_meV_per_atom": 0, "magnetic_order": "none"}, "notes_on_the_results": {"notes": ["Charges from +2 to 0 were calculated, in a supercell of 72 atoms whose images lie 11.2 Å apart. There, at one mean-value k-point, away from Γ, VASP relaxed eight defect structures with PBEsol, and then, with r²SCAN, the best at each charge that the defect held. A relaxation stops, often at its first step in the second functional, once it is predicted to gain under 4 meV more in the first or 8 meV in the second, and that gain is counted. One that runs out of steps may have up to 50 meV left. The size correction (after Kumagai and Oba) uses a static permittivity of 7.4 to 16.1 by axis. Of two sites it is on the one that is lowest at a charge of +2, by 1.79 eV in PBEsol. Its other charges were started only there, and on another site its levels may differ.", "VASP then ran HSE06 on three of the defect's structures and on the perfect cell, with the atoms held. Those are the states that were stable in r²SCAN or might become so, and the hybrid hasn't tested any other charge. The valence-band top is the perfect cell's highest level, moved by r²SCAN's step from its k-point to the true top, and the gap of 5.2 eV is HSE06's by our DFT code.", "As the Fermi level rises through the gap, the defect's charge goes from +2 to +1, then 0. (+2/+1) lies 3.25 eV above the valence-band top and 1.91 eV below the conduction-band bottom. (+1/0) lies 3.76 eV above the valence-band top and 1.40 eV below the conduction-band bottom. No negative state was found to be stable in the gap.", "Counting from the valence-band top, the study from r²SCAN's energies, in the same gap, has (+2/+1) at 3.05 eV; (+1/0) at 3.70 eV.", "At a charge of +2, one O atom nearby moves 1.1 Å, to lie between two empty sites, and then has 2 Ti at 1.85 Å. At a charge of +1, with one unpaired electron and 72% of the atoms' spin on two Ti, its 2 nearest Ti (at first 1.97 Å away) move about 0.15 Å outwards, and its 2 nearest Na (at first 2.38 Å away) move about 0.15 Å outwards. At a charge of 0, its 2 nearest Ti (at first 1.97 Å away) move about 0.05 Å outwards, and its 2 nearest Na (at first 2.38 Å away) move about 0.05 Å outwards.", "No run was made at a negative charge, since the search stops where PBEsol shows no level of the defect's own for more electrons, so such a state isn't ruled out."]}, "run_times": {"this_property": ["Our DFT code, r²SCAN single point (12 atoms, 48 k-points): 11 s on 4 vCPUs (Intel Xeon).", "Our DFT code, HSE06 single point with band energies, 2 runs (12 atoms, 36 k-points, bands at 1 k-point): 20 s each on 16 vCPUs (AMD EPYC).", "Our DFT code, r²SCAN single point with band energies (12 atoms, 90 k-points, bands at 4 k-points): 15 s on 4 vCPUs (Intel Xeon).", "Our DFT code, r²SCAN DFPT Γ-point phonons, permittivity and Born charges with their ground state (12 atoms, 48 k-points, further k-points of its own for the field's response): 19 s on 16 vCPUs (AMD EPYC).", "pydefect, finite-size charge corrections, 9 runs: 2 to 3 s each on 4 vCPUs, summing to 20 s.", "Its runs, timed or not, include those on the perfect crystal, and the semilocal search for the defect's structures."]}}